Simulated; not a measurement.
{"formula": "NaLi6IrO6", "space_group": "C2/m", "property": "altermagnetism and spin splitting", "method": {"name": "r²SCAN", "program": "dft", "known_error": "Its classing of a given order agreed with a second analysis for all 137 antiferromagnets in our tests, so it is as sure as the calculated order and structure."}, "notes": ["These values belong to the calculated collinear order, which may well not be the real one, and another order would have others.", "The values leave out spin–orbit coupling.", "The remaining notes are on the crystal's structure and ground state.", "The magnetic orders were compared without spin–orbit coupling, which is strong on Ir, and can change which is lowest.", "r²SCAN can choose the wrong magnetic order, or give one to a crystal that really has none."], "caution": "The crystal's structure or ground state is in some doubt; see the notes after the results.", "values": {"is_altermagnet": false, "largest_spin_moment_within_a_sphere_μB": 0.86}, "structure": {"cell": {"a": 5.828, "b": 8.748, "c": 5.15, "beta": 100.94}, "sites": [["Na", "2a", 0, 0, 0], ["Li", "4h", 0, 0.1672, 0.5], ["Li", "8j", 0.1639, 0.3299, 0.1436], ["Ir", "2d", 0, 0.5, 0.5], ["O", "4i", 0.2215, 0, 0.6544], ["O", "8j", 0.136, 0.3347, 0.7601]], "relaxed_in": "r²SCAN", "starting_structure": "a calculated one, made by putting other elements into a structure from the Materials Project or the Crystallography Open Database and relaxing it with the learned potential PET-OMat"}, "ground_state": {"method": "r²SCAN", "program": "dft", "energy_above_hull_meV_per_atom": 34, "magnetic_order": "antiferromagnetic"}, "notes_on_the_results": {"notes": ["In the calculated order, spins are parallel out to 5.15 Å, and opposed in half of the Ir–Ir pairs at 5.26 Å and in all at 5.83 Å. The real crystal's pattern can be another.", "It isn't an altermagnet, since a translation takes one spin's atoms to the other's, which makes the two spins' bands the same at every k-point. None of the orders that were searched is one.", "The remaining notes are on the crystal's structure and ground state.", "The crystal's relaxation began in space group R-3m with 14 atoms in the primitive cell, and didn't keep that symmetry.", "Without a U, the gap in r²SCAN of a compound with moments on an open d shell can be several times too narrow.", "By the formula's charges, its Ir has four 5d electrons, and in an octahedron spin–orbit coupling usually leaves such an ion with no moment (J = 0). So the real crystal may well have no moments on Ir, and no order of them. In our tests K₂OsBr₆ and Ba₂YIrO₆ kept their moments even with the coupling, though both are really non-magnetic (Warzanowski et al., doi:10.1103/PhysRevB.108.125120, 2023; and Hammerath et al., arXiv:1707.06027, 2017)."]}}